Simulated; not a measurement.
{"step": "Rh(cod)(Cp)* + O* → Rh(cod)* + cyclo[CH(O)CHCHCHCH]*", "covered_by": "O*, 8 in the cell, or 5.1 a nm²", "abbreviations": {"cod": "1,5-cyclooctadiene, C8H12", "Cp": "cyclopentadienyl, C5H5"}, "face": "Rh(111)", "about": "Part of a network of reactions for the thermal atomic layer deposition of Rh on itself. The slab was cut from the crystal at rev-vdW-DF2's lattice (a = 3.811 Å), and is 6.6 Å thick, with its lowest 50% of atoms held. In rev-vdW-DF2's tests of this slab with Cl, CO and an adatom, a finer k-mesh than the energies' moved an energy of adsorption by up to 0.01 eV (0.6%), a wider cell (where the site was the same) by 0.04 eV (2.1%), and more held layers by 0.06 eV (3.0%), where the percentages are of those energies' mean size. The clean slab has no moment in rev-vdW-DF2, but r²SCAN+rVV10 has a magnetic state that is 3 meV an atom lower, which isn't used.", "method": "Plane-wave PAW DFT in our DFT code. rev-vdW-DF2 made the structures and vibrations, from starts that learned potentials proposed, and r²SCAN+rVV10, optB88-vdW and RPBE are single points on those structures. optB88-vdW is close kin to rev-vdW-DF2, so their agreement shows little. RPBE has no dispersion, so it binds large fragments too weakly, to the slab and to each other. A star marks what is adsorbed. Energies are electronic, with no zero-point energy unless they say so. PET-MAD ran with D3 dispersion. The slab is Rh100, with its lowest 50 atoms held, in a cell of 1.57 nm² by 27.5 Å, with a dipole correction. Its k-mesh is 2×2 shifted for structures and 3×3 for energies, which are extrapolated from a Gaussian smearing of 0.2 eV. Each energy had a search for lower electronic states. rev-vdW-DF2's also tested for a magnet, and the other methods have spin only where it found one. In a bond or a structure the slab's atoms are marked (s) and the layer's (l), and z is from the slab's highest atom under the layer alone. Atoms count as bonded within 1.22 times the sum of their covalent radii plus 0.1 Å, and hollows of different stacking aren't told apart. Wavenumbers are with the slab held still, so by the reduced mass the stretch of a bond to one of its atoms is too low, by up to about half where that atom is much the lighter. The layer is held still too, so the stretch of a heavy atom's bond to one of its light atoms can be several times too low. The layer's copies are spectators, and whatever the equation names is added to them. Every structure has that same count, which stay whole on the slab but are arranged anew, and its energy is taken against the layer alone, as its own search arranged it, which needn't be the lowest way. What is added can squeeze the spectators into the rest of a small cell, which can cost more than on a wide face at this coverage. Only a metal atom that is added, bare or in a complex, may bond to spectators, and not if one of its ligands is their like. Any other bond to one counts as another species, and so as another step. Whether such a layer would form, or last at a process's temperature, isn't tested here. Each reactant and product is at its lowest found, in a cell of its own with the whole layer. But Rh(cod)(Cp)* was sought by landing the free molecule, so a lower form may lie behind a barrier. A path may pass through such a form, and the values still count from the given one.", "the_layer_alone_in_rev-vdW-DF2": {"copies_by_their_bonds": {"O to 3 Rh": 8}}, "search": "The learned potential PET-MAD began 64 scans, tried tops in 32 further arrangements of the spectators, and refined the lowest. DFT tried 4 of its lowest paths, and a lower one may exist. Moves between sites, of the spectators too, are taken to be faster than the step.", "known_errors": ["Against 15 barriers of small molecules on Ru, Rh, Ir and NiAl, derived from measurements (three are those of functionals that match molecular beams, one of them RPBE), the mean absolute error was 0.41 eV (46% of the mean size) in rev-vdW-DF2, 0.50 (55%) in r²SCAN+rVV10, 0.35 (39%) in optB88-vdW and 0.16 (18%) in RPBE. On average rev-vdW-DF2 put the 7 from the gas 0.56 eV (77%) too low, the 5 splittings on the surface 0.29 eV (31%) too low and the 3 recombinations 0.28 eV (22%) too high. In rev-vdW-DF2, 29 differences between them of over 0.2 eV (0.87 on average) were 58% off, and 86% had the right sign. So rev-vdW-DF2 missed our pass mark (0.2 eV and 25%, with differences under 50% off and 85% right in sign). RPBE met it. Trends between faces are barely tested. No measured case had a halogen, a precursor or a large ligand, or was on Mo or a silicide.", "In all 26 whole reactions that were checked against tabulated enthalpies (of metal halides, carbonyls and RuO₄), all four methods put the way from the gaseous precursor to the film too far uphill, by a mean 1.6 to 1.9 eV a molecule (47% to 57% of the mean size). Their spread doesn't show this error, and how it's shared among the steps is unknown.", "That check is of clean faces. Among spectators only two values were checked, water's binding among O on Ru and CO's barrier to burning among O on Rh (with 0.44 of a layer, against the measured 0.5), and the mean absolute error was 0.18 eV (20% of the mean size) in rev-vdW-DF2, 0.33 (37%) in r²SCAN+rVV10, 0.18 (21%) in optB88-vdW and 0.27 (30%) in RPBE. These are too few for a pass.", "A lower arrangement may exist. A fragment that is no step's reactant has seldom had such a start.", "Of 161 random states and tops on covered faces, a search twice as long from another seed found one lower by over 0.1 eV for 29 (18%), by 1.12 eV at most, and only a higher one for 25. It found one for 1 of the 2 that had none.", "In 14 random cases with no spin in the narrower cells, VASP's r²SCAN+rVV10 gave the saddles' heights over their two ends within 0.008 eV of this program's on average (1.0% of their mean size), and 0.04 eV at worst."], "outcome": "On the lowest proposed path DFT couldn't converge this step's saddle, so the barrier is only an estimate, which may be too high or too low. The top is no stationary point: DFT relaxed it with its reacting coordinates held where PET-MAD's path was highest, and with springs on any other bond within the adsorbate that was about to part. Its distances from the slab were held too, as a first relaxation slid away from that point or was otherwise unsound. ", "in_rev-vdW-DF2": {"apart": {"Rh(cod)(Cp)*": "C to 1 Rh (×4)", "O*": "O to 3 Rh"}, "at_the_top": {"bonds_to_the_slab_Å": {"C22–Rh(s)": [2.15], "C24–Rh(s)": [2.24], "C26–Rh(s)": [2.26], "C28–Rh(s)": [2.21], "C30–Rh(s)": [2.21], "O32–Rh(s)": [1.96, 1.99, 2.03]}, "own_bonds_Å": {"Rh1–C2": 2.1, "Rh1–C4": 2.12, "C2–C4": 1.42, "C4–C6": 1.51, "C6–C9": 1.54, "Rh1–C12": 2.1, "C9–C12": 1.52, "Rh1–C14": 2.09, "C12–C14": 1.42, "C14–C16": 1.51, "C2–C19": 1.52, "C16–C19": 1.55, "Rh1–C24": 2.26, "C22–C24": 1.48, "Rh1–C26": 2.23, "C24–C26": 1.47, "C26–C28": 1.47, "C22–C30": 1.48, "C28–C30": 1.43}, "bader_charge_e": -0.44, "bader_charges_e": {"Rh1": 0.43, "C2": -0.06, "C4": -0.06, "C6": 0.05, "C9": 0.05, "C12": -0.07, "C14": -0.07, "C16": 0.05, "C19": 0.05, "C22": -0.08, "C24": -0.2, "C26": -0.22, "C28": -0.08, "C30": -0.08, "O32": -0.74}, "work_function_eV": {"the_layer_alone": 6.08, "with_it": 4.17}, "wavenumbers_cm-1": "32i 13i 24 30 48 75 116 127 137 161 176 238 262 306 322 332 336 383 384 389 395 455 473 488 494 506 542 584 662 670 688 698 743 755 763 770 804 805 810 818 858 868 877 892 904 914 930 962 965 966 977 985 990 1034 1058 1067 1142 1154 1168 1191 1200 1209 1217 1237 1265 1281 1286 1308 1315 1320 1344 1352 1354 1415 1424 1440 1447 1454 1468 2862 2907 2909 2954 2962 2965 2969 2971 2990 2995 3001 3006 3014 3020 3046 3090 3103", "to_the_nearest_spectators_Å": ["H31–O(l) 2.35", "H25–O(l) 2.74", "O32–O(l) 2.89"]}}, "notes": ["Some of the clean face's values are from a cell of another width.", "The clean face's top is no saddle."], "doubts": ["Some of these results are doubtful; see the notes after them."], "notes_on_the_results": {"doubts": ["The clean face's top has a moment, but r²SCAN+rVV10 would make the whole slab a magnet. So that method ran without spin, and its energy includes rev-vdW-DF2's change with spin, of -0.01 eV."]}, "run_times": ["a search for a fragment's layers with the learned potential PET-MAD (133 atoms): 1,316 s on 16 vCPUs (AMD EPYC).", "anneals by molecular dynamics, and relaxations with a learned potential, and not DFT (108 atoms): 112 s on one shared H100.", "relaxations with a learned potential, and not DFT (108 atoms): 1 s on one shared H100.", "rev-vdW-DF2 relaxation of a slab in our DFT code, 4 runs (108 atoms): 73 to 109 s each on 16 vCPUs (AMD EPYC).", "rev-vdW-DF2 single point on a slab in our DFT code, with a search for lower electronic states, 4 runs (108 to 140 atoms): 65 to 2,893 s each on 16 vCPUs (AMD EPYC, Intel Xeon).", "a search for a fragment's poses with the learned potential PET-MAD (131 atoms): 1,422 s on 16 vCPUs (AMD EPYC).", "a search for a step's saddles with the learned potential PET-MAD, 2 runs (132 to 140 atoms): 6,874 to 7,180 s each on 16 vCPUs (AMD EPYC).", "a search for a fragment's poses among spectators with the learned potential PET-MAD (139 atoms): 369 s on 16 vCPUs (AMD EPYC).", "rev-vdW-DF2 search for a saddle and its ends in our DFT code, with the learned potential PET-MAD choosing the steps (140 atoms): 14,259 s on 16 vCPUs (Intel Xeon).", "r²SCAN+rVV10 single point on a slab in our DFT code, with a search for lower electronic states, 2 runs (108 to 140 atoms): 341 to 639 s each on 16 vCPUs (AMD EPYC).", "optB88-vdW single point on a slab in our DFT code, with a search for lower electronic states, 2 runs (108 to 140 atoms): 108 to 367 s each on 16 vCPUs (AMD EPYC, Intel Xeon).", "RPBE single point on a slab in our DFT code, with a search for lower electronic states, 2 runs (108 to 140 atoms): 83 to 153 s each on 16 vCPUs (AMD EPYC).", "rev-vdW-DF2 relaxation of a held top in our DFT code, with the learned potential PET-MAD choosing the steps (140 atoms): 216 s on 16 vCPUs (Intel Xeon).", "rev-vdW-DF2 force constants of an adsorbate by finite differences in our DFT code, 6 runs (140 atoms): 1,096 to 4,963 s each on 16 vCPUs (AMD EPYC, Intel Xeon)."]}